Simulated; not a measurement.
{"formula": "RbI", "space_group": "Fm-3m", "property": "the optical frequencies, with the atoms that move in each", "method": {"name": "lattice dynamics at Γ, starting from the crystal as relaxed in PBE", "program": "our DFT code", "run_in": "PBE", "as_run": ["Our DFT code calculated the vibrations at Γ by perturbation theory in PBE, for the relaxed crystal."], "in_general": "The harmonic frequencies at the zone centre of the primitive cell are calculated in the ground state's own method and magnetic order, for a metal or an insulator. They leave out the longitudinal shift, anharmonicity and the rest of the zone, so they can't show that a crystal is stable. Against 15 or more crystals' measurements, r²SCAN's and HSE06's highest frequency was typically 2 or 3% off, more if soft. Our DFT code gives the force constants, or VASP the forces on displaced atoms, from which our own scripts take them. The scripts impose the crystal's symmetry and the acoustic sum rule, and find the modes."}, "notes": ["Our DFT code calculated the vibrations at Γ by perturbation theory in PBE, for the relaxed crystal."], "values": {"lowest_optical_vibration_at_Γ_in_cm⁻¹": 65, "highest_vibration_at_Γ_without_the_longitudinal_shift_in_cm⁻¹": 65}, "structure": {"cell": {"a": 7.488}, "sites": [["Rb", "4a", 0, 0, 0], ["I", "4b", 0.5, 0.5, 0.5]], "relaxed_in": "PBE", "starting_structure": "a measured one from the Crystallography Open Database"}, "notes_on_the_results": {"notes": ["Optical vibrations at Γ in cm⁻¹: 65 (×3). Its kinetic energy is 60% Rb and 40% I. In a polar crystal these are the transverse frequencies.", "Each element's frequency in cm⁻¹, if one of its atoms moved in every primitive cell, all in step, with the other atoms held, as a root mean square over sites and directions: Rb 50 and I 41. The root mean square of all the frequencies at Γ, with the three acoustic ones as zero, is 46 cm⁻¹."]}, "run_times": {"this_calculation": ["Our DFT code, PBE DFPT Γ-point phonons with their ground state (2 atoms, 5×5×5 k-mesh): 13 s on 4 vCPUs (Intel Xeon)."]}}